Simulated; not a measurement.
{"formula": "CrSbSe3", "space_group": "Pnma", "property": "magnetic ordering temperature, exchange couplings and magnons", "method": {"name": "r²SCAN+rVV10 fit to collinear orders' energies, with a classical Monte Carlo", "program": "The DFT code and UppASD 6.0.2", "known_error": "On insulators in our tests, it came within a quarter of the measured ordering temperature for 8 of 17, and was mostly too high."}, "notes": ["The couplings are from the energies of collinear orders, with the relaxed crystal held. 12 runs were made, in cells of up to 40 atoms. The k-meshes have 24 to 48 points.", "The Curie–Weiss temperature is much rougher than an ordering temperature, and can have the wrong sign where couplings compete.", "A coupling's neighbours are the number of such pairs that an atom of its first site has, on average.", "The model lacks the coupling between spins two steps apart along a row of neighbours that repeats every 3.80 Å. Where other fits of ours had such a coupling, it made 23 of 149 otherwise stable orders unstable, so a spiral isn't ruled out for the crystal.", "With the same couplings, quantum spins S would have mean-field and Curie–Weiss temperatures (S + 1)/S times as large as these classical ones.", "For Cr, Mn, Fe and Ni, r²SCAN's couplings are about 1.2 to 2.2 times too strong (judging by Alaei et al., arXiv:2504.15764). Classical spins order too low, which partly hides that in the temperature.", "The values leave out spin–orbit coupling.", "The remaining notes are on the crystal's structure and ground state.", "Without a U, the gap in r²SCAN+rVV10 of a compound with moments on an open d shell can be several times too narrow.", "r²SCAN+rVV10 can choose the wrong magnetic order, or give one to a crystal that really has none."], "caution": "Some of these results are doubtful; see the notes after them.", "values": {"curie_temperature_K": 142, "mean_field_temperature_K": 283, "curie_weiss_temperature_K": 283, "model_keeps_the_order": true, "magnon_bandwidth_meV": 75, "spin_wave_stiffness_meV_Å2": 92, "exchange_stiffness_pJ_per_m": 0.94, "mean_spins_with_what_they_induce_μB": {"Cr": 3.0}, "chief_couplings": [{"pair": "Cr–Cr", "distance_Å": 3.66, "neighbours": 2, "J_meV": 16.3}, {"pair": "Cr–Cr", "distance_Å": 3.8, "neighbours": 2, "J_meV": 17.0}, {"pair": "Cr–Cr", "distance_Å": 7.16, "neighbours": 4, "J_meV": 1.6}]}, "structure": {"cell": {"a": 9.248, "b": 3.802, "c": 13.365}, "sites": [["Cr", "4c", 0.1568, 0.25, 0.0442], ["Sb", "4c", 0.0295, 0.25, 0.6583], ["Se", "4c", 0.1729, 0.25, 0.4837], ["Se", "4c", 0.286, 0.25, 0.2128], ["Se", "4c", 0.4991, 0.25, 0.6076]], "relaxed_in": "r²SCAN+rVV10", "starting_structure": "a calculated one from the Materials Project"}, "measured": ["The measured magnetic order is ferromagnetic, at 1.8 K, by magnetometry, on a single crystal (Kong et al., arXiv:1711.06342, 2017).", "The measured Curie temperature is 71 K, from Arrott plots of the magnetisation, on a single crystal (Kong et al., arXiv:1711.06342, 2017).", "A real order can be non-collinear, or repeat over a longer distance than any of the few arrangements that are calculated."], "ground_state": {"method": "r²SCAN+rVV10", "program": "dft", "energy_above_hull_meV_per_atom": 0, "magnetic_order": "ferromagnetic"}, "notes_on_the_results": {"notes": ["They are fitted to E = −Σ J e·e over pairs of unit vectors, so a positive J favours parallel spins. There are 5 couplings, out to 7.2 Å, which take in those of longer bonds. Of the couplings, 2 are too small to tell from none, and taken as none. The fit has no separate term for one bond within that reach. The fit misses the energies by 2.3 meV per spin, where those energies span 56 meV per spin. So large a misfit could hide weak couplings that matter, so the results are rough.", "All of one atom's couplings add up to: Cr +73.2 meV.", "In the model this order is stable against every small turn, so no spiral, canting or other order lies lower.", "The magnons are from linear spin-wave theory without anisotropy. Their stiffness is the geometric mean of three principal values that run from 39 to 210 meV Å²."]}, "run_times": {"this_property": ["r²SCAN+rVV10 single point, 12 runs (spin-polarised): from 15 s (20 atoms, 48 k-points) to 39 s (40 atoms, 24 k-points) on 16 vCPUs (AMD EPYC), summing to 5.2 min.", "UppASD, classical Heisenberg Monte Carlo temperature scan with the model's ground state and spin waves (4 spins and 16 couplings per cell, supercells of some thousands of spins): 13 s on 16 vCPUs (Intel Xeon).", "Together these used 87 vCPU-minutes."]}}